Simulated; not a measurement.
{"formula": "Ta12W", "space_group": "R-3m", "property": "Bader charges", "method": {"name": "r²SCAN, with Bader's analysis of the density", "program": "our DFT code", "known_error": "In our tests on over 100 crystals, our DFT code's and VASP's mean charges of an element differed by 0.01 e in the median, and by about 0.3 e at most, in perchlorates, where our DFT code's match a calculation with all the electrons."}, "notes": ["Sites are numbered by element in the order of the structure's list, and are given only where an element's atoms differ by 0.05 e or more.", "A Bader charge is not an oxidation state: in a salt it's usually smaller, and in an alloy it also counts how the atoms share the space.", "Our own script averages the atoms' charges, and gives any maximum of the density on a bond between two like atoms of a non-metal or metalloid to those atoms.", "Electrons between the atoms, as in an electride, count as an atom's unless the density has a maximum there.", "The values leave out spin–orbit coupling."], "structure": {"cell": {"a": 5.421, "c": 28.303}, "sites": [["Ta", "6c", 0, 0, 0.1677], ["Ta", "6c", 0, 0, 0.3522], ["Ta", "6c", 0, 0, 0.455], ["Ta", "18h", 0.1655, 0.8345, 0.7427], ["W", "3a", 0, 0, 0]], "relaxed_in": "r²SCAN", "starting_structure": "a calculated one from the Open Quantum Materials Database"}, "values": {"mean_charges_e": {"Ta": 0.11, "W": -1.31}, "charges_of_unlike_sites_e": {"Ta1": 0.33, "Ta2": 0.73, "Ta3": 0.11, "Ta4": -0.17}, "mean_basin_volumes_Å3": {"Ta": 18.2, "W": 21.5}}, "ground_state": {"method": "r²SCAN", "program": "our DFT code", "energy_above_hull_meV_per_atom": 100, "magnetic_order": "none"}, "run_times": {"this_property": ["Our DFT code, r²SCAN single point with Bader charges (13 atoms, 400 k-points): 2.1 min on 4 vCPUs (Intel Xeon)."]}}